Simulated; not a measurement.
{"formula": "CoF3", "space_group": "I4/mcm", "property": "altermagnetism and spin splitting", "method": {"name": "r²SCAN+U (U = 2.3 eV on Co)", "program": "dft", "known_error": "Its classing of a given order agreed with a second analysis for all 137 antiferromagnets in our tests, so it is as sure as the calculated order and structure."}, "notes": ["The remaining notes are on the crystal's structure and ground state.", "In our tests on five chlorides and bromides, the gap in r²SCAN with a U was up to 1.5 eV too narrow. We have tested no fluoride, whose gap may be several eV too narrow.", "r²SCAN+U can choose the wrong magnetic order, or give one to a crystal that really has none."], "structure": {"cell": {"a": 5.371, "c": 15.316}, "sites": [["Co", "8g", 0, 0.5, 0.125], ["F", "4b", 0, 0.5, 0.25], ["F", "4d", 0, 0.5, 0], ["F", "16l", 0.2424, 0.7424, 0.125]], "relaxed_in": "r²SCAN+U (U = 2.3 eV on Co)", "starting_structure": "a calculated one from the Materials Project"}, "values": {"is_altermagnet": false, "largest_spin_moment_within_a_sphere_μB": 3.09, "best_other_order_less_best_altermagnet_meV_per_magnetic_atom": -32}, "measured": ["Measured on CoF3 (R-3c): ordered moment 4.4 μB (for Co, 4.2 K)."], "ground_state": {"method": "r²SCAN+U", "program": "dft", "energy_above_hull_meV_per_atom": 18, "magnetic_order": "antiferromagnetic"}, "notes_on_the_results": {"notes": ["In the calculated order, spins are opposed in all of the Co–Co pairs at 3.80 Å and in all at 3.83 Å. The real crystal's pattern can be another.", "It isn't an altermagnet, since a translation takes one spin's atoms to the other's, which makes the two spins' bands the same at every k-point. Of the orders that were searched, the best altermagnet lies 32 meV per Co higher. That compares the best order of each sort on the structure and k-points of the search's rougher runs, and so leaves out what each gains by relaxing.", "The remaining notes are on the crystal's structure and ground state.", "The crystal lies 18 meV per atom above another structure of this formula, in space group C2/c."]}}